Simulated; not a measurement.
{"compound": "Al(tmeda)H3", "formula": "C6H19AlN2", "g_per_mol": 146.2, "ligands_with_charges_guessed_from_their_bond_lengths": {"tmeda": "CN(C)CCN(C)C", "H": "[H-]"}, "crystal": "The start is a measured structure (at 173 K, Humphries et al., 2013, doi:10.1039/c3dt00046j; COD 7022533). As it's used here, it's in P2_1/c and is made of endless chains, with 4 C6H19AlN2 in a primitive cell.", "method": "Plane-wave PAW DFT in VASP 6.6.1, at 520 eV, without spin–orbit coupling. rev-vdW-DF2 relaxed the crystal, with its cell and in its starting symmetry unless a mode at Γ proved clearly unstable, and the free molecule. r²SCAN-D4, r²SCAN+rVV10 and, in all but the dearest crystals, PBE0-D4 are single points on those structures. The compound is taken to stay this crystal and to evaporate whole: melting, other crystal forms, the loss of a ligand and decomposition weren't calculated, so a value doesn't show that it can be sublimed. Each molecule is in a cube that keeps it over 9 Å from its images, with a dipole correction. The crystal's k-mesh is 2×2×2 for its energies, in a primitive cell of 9.3×10.0×11.0 Å, and repeats over at least 10.5 Å for its relaxation. PBE0's exact exchange is cut off at 7 Å in both phases. No other size of molecule was tried in the vapour. Every method shares rev-vdW-DF2's harmonic vibrations. The crystal has no thermal expansion or disorder, which overstates the entropy of sublimation and the pressure. The gas is ideal, with one conformer and any mirror image. Above its melting point the real pressure is the liquid's, which is lower. The vibrations come from finite differences, of 0.015 Å in the gas and 0.015 Å in the crystal, in a cell of 224 atoms at one k-point, with Phonopy and no dipole–dipole correction. Imaginary modes count as real, and none as under 8 cm⁻¹. By our own approximation, each group that can turn has a weak further spring, so that its entropy tends to a free rotor's and doesn't grow without limit.", "known_errors": ["In a check against measurements, rev-vdW-DF2 met our marks for enthalpies and temperatures, but missed our mark for changes between like compounds. They're mostly halides, carbonyls, cyclopentadienyls and β-diketonates, with no amide or alkoxide. Some vibrations, single points and gases' shapes were redone after its first scores.", "On 69 measured crystals the enthalpy's mean error was 13% in rev-vdW-DF2, 13% in r²SCAN-D4, 19% in r²SCAN+rVV10 and 11% in PBE0-D4, with biases of +8%, +3%, +17% and +3%. Part of that is the measurements', as two of one compound differ by 13% on average, in the 39 that have several. In rev-vdW-DF2 the change between 92 like pairs was off by 14 kJ/mol (81% of its mean size), with the right sign in 40 of the 53 changes of 10 kJ/mol or more.", "On 29, the kelvins at which a measured pressure is reached were off by 8%, 12%, 8% and 12%, in that order of methods, and the pressures by a mean 1.0, 1.6, 1.0 and 1.7 powers of ten. For the 16 metal-organics, hypothetical packings included, log10 of the calculated pressure over the measured one averaged +1.2, +1.9, +0.1 and +2.4, and 9 M(acac)3's entropies of sublimation were 12 to 20% too high, which r²SCAN+rVV10's high enthalpies offset.", "Hypothetical packings were off by 24% in 25 enthalpies and 15% in 6 temperatures, in rev-vdW-DF2. The worst temperature, ZrBr4's, was off by -44%.", "A second DFT program, our DFT code, repeated 44 early crystals' static energies on the same structures. It differed by a mean 1.5% in r²SCAN+rVV10, but was always lower in rev-vdW-DF2: by 4 to 7% for compounds with carbon, and by up to 18% for halides.", "In small crystals, 680 eV (six tested) or finer grids (five) moved the static energies by 0.6% at most. Another 3 Å on the least vacuum and the mesh's least repeat (eleven) moved them by up to 0.3%, or 2% in SbI3. A larger cell for the vibrations moved six crystals' entropies by up to 1.6%, and their lowest optical modes by up to 7%, but in 39 whose first cell had forces of over 0.04 eV/Å it moved the entropy by up to 6%, and in 17 of those a low mode by 10 to 58%. ", "For a random 30 early molecules of over 35 atoms, a longer search of the gas's shapes, from another seed, gained at most 0.6 kJ/mol (0.3% of the static energy). "], "spin": {"net_unpaired_electrons": "0", "about": "No other spin of the crystal's own molecule was calculated."}, "sublimation": [{"change": "Al(tmeda)H3, crystal → Al(tmeda)H3, gas", "static_energy_kJ_per_mol": {"rev-vdW-DF2": 120.6, "r²SCAN-D4": 114.6, "r²SCAN+rVV10": 125.5, "PBE0-D4": 109.8, "range": "15.7 kJ/mol, 13% of their mean size"}, "enthalpy_at_298_K_kJ_per_mol": {"rev-vdW-DF2": 113.3, "r²SCAN-D4": 107.3, "r²SCAN+rVV10": 118.2, "PBE0-D4": 102.6, "range": "15.6 kJ/mol, 14% of their mean size"}, "entropy_at_298_K_and_1_bar_J_per_mol_K": 223, "zero_point_change_kJ_per_mol": -7.5}, {"change": "2 Al(tmeda)H3, crystal → Al2C12H38N4 (the dimer), gas", "static_energy_kJ_per_mol": {"rev-vdW-DF2": 181.7, "r²SCAN-D4": 165.8, "r²SCAN+rVV10": 185.2, "PBE0-D4": 158.5, "range": "26.7 kJ/mol, 15% of their mean size"}, "enthalpy_at_298_K_kJ_per_mol": {"rev-vdW-DF2": 175.6, "r²SCAN-D4": 159.7, "r²SCAN+rVV10": 179.1, "PBE0-D4": 152.4, "range": "26.7 kJ/mol, 16% of their mean size"}, "entropy_at_298_K_and_1_bar_J_per_mol_K": 276, "zero_point_change_kJ_per_mol": -7.2}], "vapour_pressure_over_the_crystal": {"°C": [25, 75, 125, 175], "log10_Pa": {"r²SCAN-D4": [-2.1, 0.5, 2.6, 4.1], "r²SCAN+rVV10": [-4.1, -1.1, 1.1, 2.8], "PBE0-D4": [-1.3, 1.3, 4.7]}, "K_at_which_it_is_133_Pa_(1_Torr)": {"rev-vdW-DF2": 408, "r²SCAN-D4": 386, "r²SCAN+rVV10": 426, "PBE0-D4": 369, "range": "57 K, 14% of their mean size"}, "share_of_the_molecules_there": {"Al(tmeda)H3": {"rev-vdW-DF2": 1.0, "r²SCAN-D4": 1.0, "r²SCAN+rVV10": 1.0, "PBE0-D4": 1.0}, "Al2C12H38N4 (the dimer)": {"rev-vdW-DF2": 5.8e-06, "r²SCAN-D4": 4.5e-05, "r²SCAN+rVV10": 1.9e-05, "PBE0-D4": 4.8e-05}}}, "parts_of_the_first_static_energy_kJ_per_mol": {"the_D4_term_of_r²SCAN-D4": 41.3, "the_D4_term_of_PBE0-D4": 67.8}, "in_rev-vdW-DF2": {"crystal": {"density_g_per_cm3": 1.013, "lowest_optical_modes_at_Γ_cm-1": "27 32 37 39 48 50 55 57 61 68 80 80", "space_group": "P2_1/c", "hall_symbol": "-P 2ybc", "cell_Å_and_degrees": [9.335, 10.01, 11.041, 90.0, 111.728, 90.0], "fractional_sites": "Al 0.2854 0.6199 0.2244; N 0.7185 0.8994 0.2652; N 0.2903 0.8365 0.1966; C 0.7348 0.8581 0.1425; C 0.8554 0.8548 0.3765; C 0.5811 0.8375 0.2800; C 0.2753 0.9054 0.3095; C 0.1556 0.8706 0.0788; C 0.4303 0.8807 0.1737; H 0.7476 0.7482 0.1390; H 0.6344 0.8905 0.0579; H 0.8387 0.9061 0.1379; H 0.8650 0.7445 0.3773; H 0.9595 0.8991 0.3691; H 0.8466 0.8885 0.4684; H 0.5923 0.7273 0.2802; H 0.5839 0.8680 0.3768; H 0.3718 0.8809 0.3998; H 0.1688 0.8712 0.3204; H 0.2695 0.0151 0.2951; H 0.0503 0.8381 0.0925; H 0.1507 0.9798 0.0611; H 0.1642 0.8192 0.9936; H 0.4213 0.8387 0.0789; H 0.4280 0.9909 0.1640; H 0.4077 0.6323 0.3735; H 0.3417 0.6014 0.1022; H 0.1038 0.6265 0.2066"}, "gas": {"Al(tmeda)H3": {"search": "The learned potential OrbMol-v2 relaxed 64 shaken starts, with its groups turned and its ligands swung about the metal. DFT relaxed the shape that it has in the crystal's start, and the potential's lowest. The second ended lower, by 5.7 kJ/mol. The potential then pulled loose donor atoms onto the metal, and searched again if that helped. DFT relaxed the result, which gained under 0.3 kJ/mol, if anything.", "net_unpaired_electrons": 0, "ligand_atoms_at_bonding_distance": "Al has 3 H and 1 N", "dipole_D": 5.24, "symmetry_within_0.3_Å": {"symmetry_number": 1, "is_chiral": true}, "lowest_modes_cm-1": "42 62 121 148 184 207 233 242 254 272 279 288", "structure_Å": "Al -0.129 -0.675 -2.282; N 1.011 1.218 1.092; N -0.713 -1.069 -0.335; C 0.800 1.297 2.530; C 1.997 2.196 0.650; C -0.232 1.356 0.340; C 0.401 -1.746 0.383; C -1.862 -2.007 -0.418; C -1.172 0.156 0.394; H 0.375 2.280 2.841; H 0.113 0.508 2.869; H 1.758 1.155 3.052; H 2.939 2.043 1.197; H 2.190 2.062 -0.424; H 1.663 3.246 0.824; H -0.818 2.241 0.693; H 0.027 1.553 -0.712; H 0.720 -2.616 -0.208; H 0.057 -2.086 1.377; H 1.229 -1.038 0.504; H -1.536 -2.931 -0.910; H -2.239 -2.237 0.595; H -2.665 -1.549 -1.013; H -2.116 0.462 -0.084; H -1.407 -0.132 1.437; H 1.284 0.080 -2.124; H -1.381 0.232 -2.745; H -0.066 -2.187 -2.834"}, "Al2C12H38N4 (the dimer)": {"search": "The learned potential OrbMol-v2 relaxed 40 shaken starts, with its groups turned and its ligands swung about the metal. DFT relaxed the shape that it has in the crystal's start, and the potential's lowest. The second ended lower, by 2.8 kJ/mol. The potential then pulled loose donor atoms onto the metal, and searched again if that helped. DFT relaxed the result, which gained under 0.3 kJ/mol, if anything.", "net_unpaired_electrons": 0, "ligand_atoms_at_bonding_distance": "Al has 3 H and 1 N; Al has 3 H and 2 N", "dipole_D": 5.8, "symmetry_within_0.3_Å": {"symmetry_number": 1, "is_chiral": true}, "lowest_modes_cm-1": "15 22 28 33 52 73 84 101 122 125 131 168", "structure_Å": "Al -2.658 -3.579 1.979; Al 0.243 0.373 -1.704; N 2.028 2.698 1.259; N -1.664 -1.767 1.912; N 2.156 1.459 -1.711; N -1.608 -0.892 -1.802; C 3.231 3.409 1.662; C 1.021 2.723 2.309; C 2.303 1.327 0.838; C -0.201 -1.987 2.053; C -2.131 -0.970 3.076; C -1.975 -0.983 0.675; C 1.885 2.906 -1.859; C 2.893 0.986 -2.901; C -2.785 -0.024 -1.992; C -1.441 -1.761 -2.984; C 2.992 1.168 -0.514; C -1.754 -1.771 -0.615; H 3.729 2.932 2.540; H 3.957 3.443 0.837; H 2.977 4.444 1.931; H 1.347 2.180 3.229; H 0.803 3.764 2.591; H 0.094 2.263 1.937; H 2.939 0.802 1.596; H 1.344 0.790 0.796; H 0.186 -2.549 1.196; H -0.022 -2.568 2.968; H 0.326 -1.019 2.121; H -1.880 -1.505 4.001; H -1.649 0.024 3.075; H -3.221 -0.850 3.018; H -3.031 -0.686 0.759; H -1.354 -0.068 0.667; H 1.385 3.274 -0.956; H 1.239 3.052 -2.736; H 2.830 3.464 -2.007; H 2.313 1.225 -3.801; H 3.887 1.470 -2.963; H 3.023 -0.104 -2.842; H -3.714 -0.621 -2.074; H -2.871 0.681 -1.156; H -2.645 0.557 -2.913; H -2.316 -2.428 -3.109; H -1.320 -1.134 -3.877; H -0.537 -2.373 -2.855; H 3.288 0.111 -0.596; H 3.920 1.773 -0.568; H -2.591 -2.479 -0.775; H -0.829 -2.362 -0.556; H -2.402 -3.956 3.524; H -1.865 -4.460 0.890; H -4.136 -3.072 1.573; H -0.418 1.350 -0.588; H 1.040 -0.972 -1.231; H 0.013 0.762 -3.260"}}}, "run_times": ["rev-vdW-DF2 relaxation of a crystal and its cell in VASP (112 atoms): 699 s on 16 vCPUs (AMD EPYC).", "rev-vdW-DF2 force constants of a crystal by finite differences in VASP, 3 runs (224 atoms): 2,483 to 3,810 s each on 32 vCPUs (AMD EPYC).", "phonons and free energies from the force constants, in Phonopy (112 atoms): 4 s on 4 vCPUs (AMD EPYC).", "single points on a crystal, up to r²SCAN+rVV10, in VASP (112 atoms): 454 s on 16 vCPUs (AMD EPYC).", "single points on a crystal, up to PBE0, in VASP (112 atoms): 1,269 s on 16 vCPUs (Intel Xeon).", "a search of a molecule's shapes, with the learned potential OrbMol-v2, 6 runs (28 to 56 atoms): 58 to 598 s each on 8 vCPUs (AMD EPYC, Intel Xeon).", "rev-vdW-DF2 relaxation of a molecule in VASP, 6 runs (28 to 56 atoms): 238 to 1,163 s each on 16 vCPUs (AMD EPYC, Intel Xeon).", "rev-vdW-DF2 force constants of a molecule by finite differences in VASP, 13 runs (28 to 56 atoms): 1,331 to 3,224 s each on 16 vCPUs (AMD EPYC, Intel Xeon).", "single points on a molecule, up to r²SCAN+rVV10, in VASP, 2 runs (28 to 56 atoms): 154 to 487 s each on 16 vCPUs (AMD EPYC, Intel Xeon).", "single points on a molecule, up to PBE0, in VASP, 2 runs (28 to 56 atoms): 78 to 462 s each on 16 vCPUs (AMD EPYC)."]}